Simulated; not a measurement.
{"formula": "TiSe", "space_group": "Pnma", "property": "plasma frequency and Fermi velocity", "method": {"name": "r²SCAN", "program": "The DFT code and BoltzTraP2 26.3.1", "known_error": "In our tests on 28 metals, its plasma frequencies missed the measured ones by 13% in the median and were mostly too high, most of all in the magnets Fe and FeSn, at 1.7 and 2.6 times the measured."}, "notes": ["BoltzTraP2 interpolated the bands from 2849 irreducible k-points. The sums over the Fermi surface are at 300 K, without spin–orbit coupling. The plasma frequency is Drude's, unscreened. All electrons are taken to have one mean free path λ, which isn't calculated. Correlations that make electrons heavier are left out.", "These are the figures of the magnetic order that is given, and can change much with that order.", "The remaining notes are on the crystal's structure and ground state.", "A real form can lie above another if it is made at high pressure or temperature. DFT can also misrank two forms, as r²SCAN puts rutile above anatase, and hcp Co above bcc."], "caution": "Some of these results are doubtful; see the notes after them.", "structure": {"cell": {"a": 6.44, "b": 3.496, "c": 6.241}, "sites": [["Ti", "4c", 0.0058, 0.25, 0.192], ["Se", "4c", 0.2164, 0.25, 0.5834]], "relaxed_in": "r²SCAN", "starting_structure": "a measured one from the Crystallography Open Database"}, "values": {"plasma_frequency_eV": 1.47, "rms_fermi_velocity_1e5_m_per_s": 2.39, "resistivity_times_mean_free_path_1e-16_ohm_m2": 60.5, "lowest_plasma_frequency_eV": 1.26, "highest_plasma_frequency_eV": 1.61, "resistivity_times_mean_free_path_along_best_axis_1e-16_ohm_m2": 52.4, "resistivity_times_mean_free_path_along_worst_axis_1e-16_ohm_m2": 81.4}, "ground_state": {"method": "r²SCAN", "program": "dft", "energy_above_hull_meV_per_atom": 13, "magnetic_order": "antiferromagnetic"}, "notes_on_the_results": {"notes": ["The plasma frequency is 1.61 eV along b, 1.52 along a and 1.26 along c, with a root mean square of 1.47.", "The resistivity times λ is 52.4 × 10⁻¹⁶ Ω m² along b, 54.8 along a and 81.4 along c, with a harmonic mean of 60.5.", "In this method it has few carriers, whose number rests on a slight overlap of the bands, so these figures are only rough.", "The remaining notes are on the crystal's structure and ground state.", "The crystal lies 13 meV per atom above another structure of this formula, one built by analogy with a form of TiS, in space group P-6m2.", "DFT often gives a metal weak moments that the real one lacks, so this one's may not be real."]}, "run_times": {"this_property": ["r²SCAN single point with band energies, 9 runs (8 atoms, 648 k-points, spin-polarised): from 39 s (bands at 155 k-points) to 2.2 min (bands at 950 k-points) on 16 vCPUs, summing to 10 min.", "BoltzTraP2, band interpolation and Boltzmann transport, 4 runs (8 atoms, 10 bands): from 4 s (155 irreducible k-points) to 52 s (2,849 irreducible k-points) on 4 vCPUs (AMD EPYC), summing to 69 s.", "Together these used 2.7 vCPU-hours."]}}